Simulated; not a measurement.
{"formula": "CrFeP", "space_group": "Pnma", "property": "altermagnetism and spin splitting", "method": {"name": "r²SCAN", "program": "dft", "known_error": "Its classing of a given order agreed with a second analysis for all 137 antiferromagnets in our tests, so it is as sure as the calculated order and structure."}, "notes": ["The remaining notes are on the crystal's structure and ground state.", "r²SCAN's large moments can open a gap in a chalcogenide or pnictide of Fe, Co or Ni that is really a metal, as FeSe is, though a real gap may also be over twice as wide.", "r²SCAN can choose the wrong magnetic order, or give one to a crystal that really has none."], "structure": {"cell": {"a": 5.854, "b": 3.576, "c": 6.566}, "sites": [["Cr", "4c", 0.0211, 0.25, 0.175], ["Fe", "4c", 0.1443, 0.25, 0.563], ["P", "4c", 0.2752, 0.25, 0.876]], "relaxed_in": "r²SCAN", "starting_structure": "a measured one from the Crystallography Open Database"}, "values": {"is_altermagnet": false, "largest_spin_moment_within_a_sphere_μB": 2.64, "best_other_order_less_best_altermagnet_meV_per_magnetic_atom": -113}, "ground_state": {"method": "r²SCAN", "program": "dft", "energy_above_hull_meV_per_atom": 0, "magnetic_order": "antiferromagnetic"}, "notes_on_the_results": {"notes": ["In the calculated order, spins are opposed in all of the Cr–Cr pairs at 2.92 Å and in all at 3.09 Å. The real crystal's pattern can be another.", "It isn't an altermagnet, since an inversion takes one spin's atoms to the other's, which makes the two spins' bands the same at every k-point. Of the orders that were searched, the best altermagnet lies 113 meV per Cr higher. That compares the best order of each sort on the structure and k-points of the search's rougher runs, and so leaves out what each gains by relaxing."]}}